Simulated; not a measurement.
{"material": "amorphous SiO₂/largely crystalline HfO₂ with an oxide layer of 50% Be and 50% Mg", "family": "dipole layers between amorphous silica and largely crystalline hafnia", "design": {"dopant": "Mg", "codopant": "Be", "share": 50}, "added_cations_1e14_per_cm2": {"Be": 3.63, "Mg": 3.63}, "method": "Learned potentials made this structure. NEP89 quenched the two films, and PET-MAD relaxed them, and then, with every mass set to 25 u, melted the middle of the stack at 5000 K, held it at 3200 K for 4.5 ps, cooled it to 1400 K in 9 ps and then to 100 K, and relaxed it. r²SCAN at 500 eV (PAW, Γ point, dipole correction) then relaxed it for up to 12 steps, towards 0.12 eV/Å. Atoms tagged 0 stayed where the potentials put them, and those tagged 2 moved as one body. The undoped stacks' and crystalline oxides' values were calculated beforehand in the DFT code, with the same PAW files. A threshold shift is the vacuum step of a blank, which is the same stack with a layer of HfO₂, less this stack's.", "check_against_measurements": "This method missed its check: for six elements, differences between mean shifts were 0.32 V off, where 0.25 was allowed and predicting no change gives 0.44. That supports a large change's direction, and not its size. The other quantities are unchecked. No measured shift was compared for Be.", "limits": "There is no silicon channel, gate metal or fixed charge, and the layer was put at the interface by hand. The potentials have no explicit long-range electrostatics. PET-MAD's energies favour large dipoles more than r²SCAN's do, so it probably exaggerates differences between layers. The slab's free faces can set its gap. The melt's height is fixed by an assumed volume for each oxide, which the added thickness mostly repeats.", "note": "This is one small glass. Its step scatters from glass to glass by 0.6 to 1.2 V, depending on the layer, so only the mean of many is a prediction. A state's shares are as the DFT code divides it among the atoms, and another division would give other shares.", "zero_of_the_shifts": "The blank only adds HfO₂ to HfO₂, which should shift nothing, yet its vacuum step lies 0.26 ± 0.05 V from that of the stack with no layer, for an unknown cause. So the zero of these shifts is unsure by about that much, and those from the blank were mostly more negative than the measured ones. This layer's mean shift is negative from the blank and positive from the stack with no layer, so the calculation doesn't show which way it moves a threshold.", "threshold_shift_of_all_cells_V": {"mean": -0.134, "standard_error": 0.073, "cells": 125, "mean_from_the_stack_with_no_layer": 0.137}, "r2SCAN": {"vacuum_step_hafnia_less_silica_eV": -1.396, "slab_gap_eV": 3.591, "highest_filled_state_shares": {"O": 0.94, "Si": 0.02, "Hf": 0.01, "Mg": 0.01, "Be": 0.02}, "lowest_empty_state_shares": {"O": 0.38, "Si": 0.01, "Hf": 0.6, "Mg": 0.01, "Be": 0.0}, "threshold_shift_V": 0.027, "largest_force_left_eV_per_angstrom": 0.079, "dopants": {"Be": {"effective_coordination_number": 3.34, "oxygen_bond_angstrom": 1.582, "share_of_its_oxygens_on_Si": 0.54, "share_of_its_oxygens_on_Hf": 0.54}, "Mg": {"effective_coordination_number": 4.36, "oxygen_bond_angstrom": 2.036, "share_of_its_oxygens_on_Si": 0.61, "share_of_its_oxygens_on_Hf": 0.72}}, "Si_O_Si_bridges": 39, "oxygens_on_one_Si": 18, "O_O_bonds": 0}, "structure_from_the_learned_potentials": {"cell_angstrom": [10.5, 10.5, 28.0], "elements": "O O Si O O O O Si Si O O Si O O O Si O O Si Si Si O O Si O O O Si O O Si Si O O O O O Si Si O O O Si Si O O Si O O Si O O O O O O O O O Si O Si Si O O O O Si Si O O Si Hf O O O Hf Hf O O O Hf O Hf O Hf Hf O O Hf Hf O O O O Hf O O O O Hf Hf O Hf Hf O O O O O O O O O Hf Hf Hf Hf O O O O O Hf O O Hf O O O O Hf O O O Hf Hf O O O Hf O O O O O Mg Mg O O Be Be Be Mg Be O O O Mg O", "tags": "1000101110101100011011011111001100111011010100010001010111100101000010001122121211112122222221222112121221121122111212221221111111121222112212211111111111111111", "positions_angstrom": [[2.237, 3.527, 10.622], [0.514, 7.755, 8.127], [7.578, 5.099, 6.166], [5.448, 2.96, 7.52], [3.376, 2.323, 12.859], [6.96, 9.418, 5.949], [0.012, 7.797, 12.247], [2.38, 2.034, 16.685], [3.078, 0.295, 9.683], [1.35, 4.02, 5.581], [10.228, 0.17, 17.398], [0.034, 3.964, 6.566], [2.164, 0.966, 10.902], [6.212, 9.242, 12.053], [3.249, 5.728, 5.812], [6.077, 6.374, 8.42], [7.47, 6.648, 5.592], [9.953, 6.242, 9.962], [2.113, 2.383, 11.785], [3.808, 7.034, 6.576], [6.192, 2.868, 10.717], [7.41, 2.248, 9.798], [5.039, 7.69, 5.747], [6.57, 0.12, 15.667], [1.366, 5.43, 12.241], [0.814, 2.738, 12.664], [5.595, 1.684, 11.641], [5.095, 6.395, 11.441], [6.71, 7.757, 7.853], [0.316, 5.029, 7.757], [7.883, 0.796, 9.338], [4.634, 9.308, 11.799], [4.504, 6.445, 7.95], [2.979, 3.756, 7.653], [3.779, 2.284, 16.01], [4.254, 9.92, 10.362], [9.021, 5.509, 12.362], [4.164, 3.02, 8.477], [9.497, 6.78, 11.403], [0.299, 9.88, 14.146], [4.05, 3.232, 5.329], [1.948, 5.975, 9.607], [5.555, 2.891, 5.914], [9.962, 8.609, 13.57], [9.461, 0.794, 8.76], [3.743, 1.508, 8.885], [9.966, 0.881, 7.23], [8.058, 10.279, 10.58], [0.534, 10.145, 6.918], [2.902, 4.169, 6.062], [2.411, 9.718, 8.657], [5.94, 6.383, 10.039], [6.595, 4.036, 5.402], [3.958, 10.314, 12.893], [0.008, 2.388, 6.954], [8.512, 9.275, 13.1], [8.192, 7.699, 11.097], [3.844, 5.371, 11.438], [4.226, 7.747, 11.792], [0.559, 6.25, 8.768], [9.084, 4.483, 6.0], [7.742, 9.15, 11.654], [1.488, 8.949, 7.571], [4.959, 3.544, 9.818], [8.576, 0.774, 6.42], [6.12, 1.372, 5.738], [6.996, 5.216, 7.701], [7.029, 0.372, 6.675], [2.318, 5.117, 10.946], [2.605, 8.134, 6.686], [6.599, 0.377, 8.299], [6.583, 7.89, 6.228], [10.438, 4.332, 13.607], [6.312, 6.645, 15.335], [6.492, 5.543, 22.663], [1.573, 0.295, 20.857], [5.988, 3.51, 18.872], [2.684, 9.042, 21.139], [1.242, 5.168, 14.876], [9.35, 3.794, 20.658], [2.477, 1.093, 18.11], [1.611, 5.31, 16.974], [1.494, 0.977, 15.715], [6.677, 6.19, 17.343], [4.05, 2.045, 22.627], [4.348, 7.793, 15.47], [0.098, 0.292, 22.244], [4.103, 0.296, 20.663], [9.298, 2.045, 22.618], [2.687, 2.045, 21.148], [7.934, 5.543, 21.135], [9.297, 5.548, 22.614], [6.493, 9.038, 22.664], [6.783, 4.101, 17.091], [1.241, 2.043, 22.671], [5.348, 0.29, 22.248], [4.1, 3.792, 20.664], [4.164, 6.062, 14.386], [1.521, 3.329, 17.049], [6.819, 3.791, 20.856], [3.842, 7.007, 18.606], [5.347, 7.29, 22.241], [8.177, 10.138, 15.694], [5.348, 3.791, 22.249], [7.936, 2.042, 21.141], [5.216, 5.438, 18.664], [8.96, 4.953, 15.122], [1.57, 3.793, 20.858], [7.592, 2.103, 19.078], [3.445, 9.733, 16.562], [9.348, 7.292, 20.652], [6.82, 0.292, 20.854], [2.446, 5.585, 18.931], [6.294, 0.172, 17.334], [9.883, 0.92, 15.424], [0.095, 3.793, 22.247], [8.311, 0.478, 18.146], [2.684, 5.545, 21.141], [1.24, 5.546, 22.665], [9.352, 0.297, 20.656], [7.97, 5.842, 18.967], [4.098, 7.29, 20.657], [6.493, 2.039, 22.667], [4.396, 0.165, 18.26], [3.116, 9.076, 18.984], [8.575, 1.933, 16.653], [1.581, 9.763, 17.55], [2.728, 8.235, 14.372], [10.342, 6.047, 17.153], [2.97, 6.845, 16.758], [6.203, 6.152, 12.623], [0.095, 7.292, 22.239], [8.228, 9.069, 18.946], [1.567, 7.293, 20.847], [4.05, 9.041, 22.614], [7.934, 9.042, 21.133], [7.702, 3.367, 15.389], [5.852, 9.303, 15.058], [6.818, 7.292, 20.846], [1.242, 9.04, 22.664], [9.382, 7.377, 18.542], [9.299, 9.044, 22.609], [4.048, 5.546, 22.619], [6.152, 4.127, 14.37], [9.412, 2.57, 14.34], [8.292, 7.31, 16.804], [4.75, 2.782, 14.44], [7.618, 8.188, 15.086], [6.956, 3.967, 11.553], [4.799, 2.046, 18.67], [4.374, 1.247, 12.355], [7.393, 5.169, 12.237], [9.393, 6.357, 15.831], [2.404, 6.403, 13.685], [5.673, 5.653, 14.2], [5.344, 7.774, 17.494], [9.556, 7.538, 14.696], [6.368, 1.559, 14.975], [2.428, 10.125, 14.305], [0.64, 8.289, 18.332]]}, "structure_after_r2SCAN": {"cell_angstrom": [10.5, 10.5, 28.0], "elements": "O O Si O O O O Si Si O O Si O O O Si O O Si Si Si O O Si O O O Si O O Si Si O O O O O Si Si O O O Si Si O O Si O O Si O O O O O O O O O Si O Si Si O O O O Si Si O O Si Hf O O O Hf Hf O O O Hf O Hf O Hf Hf O O Hf Hf O O O O Hf O O O O Hf Hf O Hf Hf O O O O O O O O O Hf Hf Hf Hf O O O O O Hf O O Hf O O O O Hf O O O Hf Hf O O O Hf O O O O O Mg Mg O O Be Be Be Mg Be O O O Mg O", "tags": "1000101110101100011011011111001100111011010100010001010111100101000010001122121211112122222221222112121221121122111212221221111111121222112212211111111111111111", "positions_angstrom": [[2.19, 3.505, 10.551], [0.514, 7.755, 8.127], [7.578, 5.099, 6.166], [5.448, 2.96, 7.52], [3.314, 2.3, 12.774], [6.96, 9.418, 5.949], [-0.031, 7.81, 12.153], [2.204, 2.091, 16.542], [3.061, 0.301, 9.662], [1.35, 4.02, 5.581], [10.116, 0.23, 17.225], [0.034, 3.964, 6.566], [2.105, 0.94, 10.855], [6.158, 9.176, 11.979], [3.249, 5.728, 5.812], [6.077, 6.374, 8.42], [7.47, 6.648, 5.592], [9.928, 6.208, 9.919], [2.044, 2.365, 11.716], [3.808, 7.034, 6.576], [6.186, 2.871, 10.7], [7.408, 2.27, 9.77], [5.039, 7.69, 5.747], [6.443, 0.133, 15.515], [1.275, 5.409, 12.139], [0.744, 2.718, 12.584], [5.578, 1.682, 11.604], [5.017, 6.396, 11.384], [6.71, 7.757, 7.853], [0.316, 5.029, 7.757], [7.88, 0.814, 9.327], [4.585, 9.291, 11.734], [4.504, 6.445, 7.95], [2.979, 3.756, 7.653], [3.602, 2.419, 15.899], [4.259, 9.942, 10.31], [8.94, 5.554, 12.286], [4.164, 3.02, 8.477], [9.448, 6.794, 11.325], [0.206, 9.898, 14.037], [4.05, 3.232, 5.329], [1.953, 5.989, 9.576], [5.555, 2.891, 5.914], [9.916, 8.595, 13.488], [9.461, 0.794, 8.76], [3.743, 1.508, 8.885], [9.966, 0.881, 7.23], [8.031, 10.315, 10.583], [0.534, 10.145, 6.918], [2.902, 4.169, 6.062], [2.411, 9.718, 8.657], [5.921, 6.369, 10.026], [6.595, 4.036, 5.402], [3.923, 10.31, 12.818], [0.008, 2.388, 6.954], [8.429, 9.199, 13.041], [8.16, 7.714, 10.961], [3.794, 5.343, 11.393], [4.128, 7.744, 11.688], [0.559, 6.25, 8.768], [9.084, 4.483, 6.0], [7.686, 9.13, 11.579], [1.488, 8.949, 7.571], [4.956, 3.555, 9.808], [8.576, 0.774, 6.42], [6.12, 1.372, 5.738], [6.996, 5.216, 7.701], [7.029, 0.372, 6.675], [2.276, 5.089, 10.892], [2.605, 8.134, 6.686], [6.599, 0.377, 8.299], [6.583, 7.89, 6.228], [10.326, 4.32, 13.486], [6.179, 6.683, 15.177], [6.301, 5.58, 22.452], [1.382, 0.332, 20.646], [5.831, 3.544, 18.661], [2.493, 9.079, 20.928], [1.117, 5.154, 14.756], [9.159, 3.83, 20.447], [2.328, 1.106, 17.924], [1.445, 5.323, 16.834], [1.368, 1.048, 15.528], [6.517, 6.215, 17.157], [3.859, 2.082, 22.416], [4.212, 7.834, 15.303], [-0.094, 0.328, 22.033], [3.912, 0.332, 20.452], [9.107, 2.081, 22.407], [2.496, 2.081, 20.937], [7.743, 5.579, 20.924], [9.106, 5.584, 22.403], [6.302, 9.075, 22.452], [6.644, 4.135, 16.906], [1.05, 2.08, 22.46], [5.158, 0.326, 22.037], [3.909, 3.829, 20.453], [4.029, 6.085, 14.248], [1.304, 3.345, 16.952], [6.628, 3.827, 20.645], [3.682, 7.034, 18.402], [5.156, 7.327, 22.03], [8.052, 10.161, 15.54], [5.157, 3.828, 22.038], [7.745, 2.079, 20.93], [5.036, 5.46, 18.452], [8.82, 4.963, 14.972], [1.379, 3.83, 20.647], [7.424, 2.135, 18.879], [3.33, 9.791, 16.342], [9.156, 7.328, 20.441], [6.629, 0.328, 20.643], [2.277, 5.618, 18.752], [6.147, 0.191, 17.169], [9.758, 0.953, 15.262], [-0.096, 3.829, 22.036], [8.198, 0.512, 17.981], [2.493, 5.581, 20.93], [1.049, 5.582, 22.454], [9.161, 0.333, 20.445], [7.789, 5.874, 18.781], [3.907, 7.327, 20.446], [6.302, 2.076, 22.456], [4.243, 0.204, 18.083], [2.93, 9.107, 18.769], [8.428, 1.95, 16.479], [1.452, 9.766, 17.326], [2.584, 8.269, 14.21], [10.173, 6.024, 17.023], [2.794, 6.888, 16.576], [6.128, 6.18, 12.559], [-0.096, 7.329, 22.028], [8.067, 9.097, 18.746], [1.376, 7.33, 20.636], [3.859, 9.077, 22.402], [7.743, 9.078, 20.922], [7.559, 3.372, 15.219], [5.74, 9.315, 14.896], [6.627, 7.329, 20.635], [1.051, 9.076, 22.452], [9.22, 7.398, 18.348], [9.108, 9.08, 22.398], [3.857, 5.582, 22.408], [6.006, 4.157, 14.238], [9.266, 2.582, 14.168], [8.146, 7.33, 16.619], [4.6, 2.836, 14.333], [7.514, 8.206, 14.899], [6.95, 3.963, 11.545], [4.651, 2.074, 18.484], [4.342, 1.242, 12.282], [7.322, 5.215, 12.177], [9.258, 6.344, 15.694], [2.254, 6.418, 13.59], [5.542, 5.676, 14.078], [5.189, 7.813, 17.323], [9.536, 7.526, 14.612], [6.208, 1.573, 14.83], [2.341, 10.173, 14.17], [0.463, 8.319, 18.091]]}, "run_times": ["melt and quench of 2 cells with the learned potential PET-MAD, 64 runs (160 atoms): 2,148 to 7,943 s each on 4 vCPUs (AMD EPYC, Intel Xeon).", "r²SCAN relaxation, 126 runs (160 atoms): 101 to 791 s each on 16 vCPUs (AMD EPYC, Intel Xeon).", "HSE06 single point, 4 runs (160 atoms): 426 to 880 s each on 16 vCPUs (AMD EPYC, Intel Xeon)."]}